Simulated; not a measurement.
{"title": "On bare bixbyite Y₂O₃(111), one Y atom takes 3 acac", "sort": "removal by an acid", "process": "A model of a step in thermal atomic layer etching. Materials and reagents are varied systematically, so this pair needn't be a known or workable etch.", "surface": "bare bixbyite Y₂O₃(111). The reacting atom is one of the top Y atoms, chosen for its low coordination. It starts with 5 O as neighbours.", "notation": "Each energy is that of its equation's right side less the left, so it's negative where energy is released. What isn't in square brackets is a gas. acac is acetylacetonate.", "series": [{"series": "On oxides, a metal atom takes 3 acac", "what_changes": "the surface", "here": "bare bixbyite Y₂O₃(111)"}, {"series": "On the (111) face of a bixbyite oxide, a metal atom takes 3 acac", "what_changes": "the compound", "here": "Y₂O₃"}, {"series": "On bare bixbyite Y₂O₃(111), one Y atom takes 3 of an anionic ligand", "what_changes": "the ligand", "here": "acac"}, {"series": "On bare bixbyite Y₂O₃(111), one Y atom takes one acac after another", "what_changes": "their number", "here": 3}, {"series": "On oxides, a metal atom takes as many acac as its valence", "what_changes": "the surface", "here": "bare bixbyite Y₂O₃(111)"}], "method": {"slab": "The slab was cut from the bulk crystal, with 3 trilayers, of which the lowest is held. Its back is bare and relaxed. For this record DFT relaxed all but the 40 held atoms of the slab's 120 (Y₄₈O₇₂), in a periodic cell of 14.97 by 14.97 Å at 120° (1.94 nm²) that is 27.5 Å high.", "dft": "Plane-wave PAW DFT in our DFT code, with a cutoff of 570 eV (around which the plane waves fade out), the Γ point alone, Gaussian smearing of 0.02 eV and a dipole correction. Each gas is one molecule in a box, at the same cutoff. Structures were converged on r²SCAN+rVV10's own forces, to 0.03 eV/Å unless a doubt says otherwise, by our optimiser, in which a learned potential only chooses the next point. Each energy is then a single point with a search for lower electronic states, magnetic ones included. The values in HSE06-D3(BJ), rev-vdW-DF2, RPBE and ωB97M-V are such single points on r²SCAN+rVV10's structures, and not those methods' own minima or saddles. RPBE has no dispersion term, so can put a state that dispersion binds, as it does a large adsorbed molecule, far too high.", "search": "Each changed surface was searched with the potential PET-MAD-S 1.6, learned from r²SCAN without spin, with D3(BJ) added, in 432 to 480 relaxations from random starts, short hot dynamics, ligands placed anew, hops of anions and hops of protons. Only forms in which every ligand is whole and bonded to the reacting atom, and no other metal atom has moved by over 1.6 Å, were counted. Those counts include a deeper search, from new starts and with more moves of anions, for the surface with 2 acac on its Y atom and 2 H on its O atoms, the surface with 3 acac on its Y atom and 3 H on its O atoms and the surface without its Y atom and with 3 H in its place. The vacancy was also searched without the limit on moves, which gained 0.1 eV at most. More starts were then made from these states' forms and their relatives' (with other ligands, or more or fewer, on this slab or a like one), and most were first relaxed and ranked with a second learned potential. Such a start led DFT to the given form of [the surface with 2 acac on its Y atom and 2 H on its O atoms] and [the surface with 3 acac on its Y atom and 3 H on its O atoms]. This record's counts and times leave out that ranking, and the starts that weren't kept. Molecules' shapes and spins were searched with the learned potential OrbMol-v2. DFT relaxed the lowest one or few of each, and its own lowest is given. A lower form may exist.", "crystal": "The bulk crystal is Y₂O₃ in the space group Ia-3, relaxed in r²SCAN+rVV10, with a 3×3×3 mesh of k-points."}, "known_errors": ["This sort missed our check against whether acetylacetone etches oxide powders continuously, a little or not at all, which tests only an order. Over 9 cases, the energy of an atom's whole removal from one flat face in r²SCAN+rVV10 put 7 of 20 like pairs (35%) in the measured order, where the mark was 75% and chance gives 50%. So these energies alone don't tell which oxides an acid etches. No other acid was tested. Split afterwards, 4 of 6 pairs of one valence were right, but only 3 of the other 14. The likely reason is that these energies lack the entropy of the gas that is used up, and so favour a metal that takes more ligands.", "A search with twice the effort and another seed led DFT to a form of one of the changed surfaces over 0.1 eV lower in 11 of 46 repeated cases (by up to 1.33 eV). Those repeats were made without any deeper search. On halides, slabs with 1.5 to 2.1 times the atoms changed 12 cases' energies by 0.076 eV on average (2.1% of their mean size), and by at most 0.22. VASP, on the same structures and where it found the same total moments, changed 26 cases' energies by 0.035 eV on average (1.3% of their mean size), and by at most 0.18. A finer k-mesh changed 24 cases' energies by 0.007 eV on average (0.2% of their mean size), and by at most 0.08.", "With two or more ligands on the atom, one search alone can miss a far lower form. ", "Molecules and crystals passed our check of the changes between like cases, against measured or tabulated enthalpies, which include the vibrations that these energies lack. r²SCAN+rVV10's mean errors, with their shares of the enthalpies' mean size, were 0.17 eV (5%) for 19 sublimations of halides, 0.10 eV (9%) for 13 gaseous dimers and adducts, 0.31 eV (33%) for 9 gas reactions that each exchange two to four F for Cl (half of it from InF₃ alone) and 0.33 eV (35%) for 4 reactions that form gaseous acetylacetonates. In the first two groups its values mostly lie above the enthalpies. On r²SCAN+rVV10's structures the four shares were 4, 8, 50 and 52% in HSE06-D3(BJ); 11, 10, 39 and 46% in rev-vdW-DF2; 43, 42, 41 and 53% in RPBE; 4, 5, 35 and 24% in ωB97M-V.", "Energies are electronic ones, extrapolated to no smearing, with no zero-point, thermal or entropy terms and no spin–orbit coupling. They hold for this slab and coverage, and the slab's size wasn't varied for this case.", "These are differences between minima. No barrier was calculated, nor any decomposition of the ligands, and each gas is the one written molecule, though some would condense or form larger ones."], "values": [{"quantity": "energy to take up the last ligand from its acid", "definition": "[the surface with 2 acac on its Y atom and 2 H on its O atoms] + Hacac → [the surface with 3 acac on its Y atom and 3 H on its O atoms]", "eV": {"r²SCAN+rVV10": -1.71, "HSE06-D3(BJ)": -1.59, "rev-vdW-DF2": -1.36, "RPBE": 0.02, "ωB97M-V": -1.83}, "agreement": "The 4 methods with dispersion agree on the sign, and span 0.47 eV, or 27% of r²SCAN+rVV10's value."}, {"quantity": "energy for the atom to leave with its ligands", "definition": "[the surface with 3 acac on its Y atom and 3 H on its O atoms] → [the surface without its Y atom and with 3 H in its place] + Y(acac)₃", "eV": {"r²SCAN+rVV10": 5.84, "HSE06-D3(BJ)": 5.81, "rev-vdW-DF2": 4.95, "RPBE": 1.1, "ωB97M-V": 6.21}, "agreement": "The 4 methods with dispersion agree on the sign, and span 1.26 eV, or 22% of r²SCAN+rVV10's value. RPBE, without dispersion, has the same sign as r²SCAN+rVV10."}, {"quantity": "energy of the whole removal from this site", "definition": "[the starting surface] + 3 Hacac → [the surface without its Y atom and with 3 H in its place] + Y(acac)₃", "eV": {"r²SCAN+rVV10": -1.65, "HSE06-D3(BJ)": -1.53, "rev-vdW-DF2": -1.46, "RPBE": -1.55, "ωB97M-V": -1.77}, "agreement": "The 4 methods with dispersion agree on the sign, and span 0.31 eV, or 19% of r²SCAN+rVV10's value. RPBE, without dispersion, has the same sign as r²SCAN+rVV10."}, {"quantity": "energy of the whole removal from the bulk crystal", "definition": "[one Y atom's share of the bulk crystal] + 3 Hacac → Y(acac)₃ + 1.5 H₂O", "eV": {"r²SCAN+rVV10": -0.24, "HSE06-D3(BJ)": -0.13, "rev-vdW-DF2": -0.22, "RPBE": -0.67, "ωB97M-V": -0.39}, "agreement": "The 4 methods with dispersion agree on the sign, and span 0.26 eV, or 108% of r²SCAN+rVV10's value. RPBE, without dispersion, has the same sign as r²SCAN+rVV10."}], "notes": ["In the search for the surface with 2 acac on its Y atom and 2 H on its O atoms, the learned potential met a form 0.59 eV below the given one, in which a ligand was no longer bonded to the reacting atom, and which DFT didn't calculate. That form was passed over, so the state may be metastable.", "With 2 acac, 1 of the surface's own O has changed site. That state's energy includes this, on which the methods can differ much.", "In the search for the surface with 3 acac on its Y atom and 3 H on its O atoms, the learned potential met a form 2.51 eV below the given one, in which a ligand was no longer bonded to the reacting atom, and which DFT didn't calculate. That form was passed over, so the state may be metastable.", "With 3 acac, 2 of the surface's own O have changed site. That state's energy includes this, on which the methods can differ much."], "states": {"about": "All of these are r²SCAN+rVV10's, unless a key names another method. An atom's number is its place in the cell, and a bonded neighbour is any atom within about 1.3 times the sum of the covalent radii. A slab's gap and edges are those of the whole thin slab at its k-points, surface states and underside included, so they aren't the material's own. Where a molecule has no bound empty level, its LUMO is a state of its box. The dipole is the whole cell's, and is positive where its positive end is on top. Numbers differ from state to state. Positions are those of the reacting atom, its ligands and their bonded neighbours, or of the atoms around a vacancy, with the vacuum along +z.", "each": [{"state": "the starting surface", "formula": "Y₄₈O₇₂", "bonded_neighbours_Å": {"Y106": "O115 2.18, O80 2.20, O111 2.24, O109 2.24, O88 2.40"}, "bonds_that_tie_it_to_the_surface_Å": {"Y106": [2.18, 2.2, 2.24, 2.24, 2.4]}, "bader_charges_e": {"Y106": 2.19}, "gap_eV": {"r²SCAN+rVV10": 3.51, "HSE06-D3(BJ)": 4.38}, "band_edges_from_the_vacuum_eV": {"r²SCAN+rVV10": {"highest_filled": -5.7, "lowest_empty": -2.19}, "HSE06-D3(BJ)": {"highest_filled": -6.37, "lowest_empty": -1.99}}, "dipole_e_Å": 0.0, "positions_Å": "O80 9.28 3.36 11.06; O88 9.46 0.75 12.39; Y106 9.36 3.00 13.22; O109 7.29 2.23 13.59; O111 9.39 5.20 13.59; O115 11.37 2.33 13.72"}, {"state": "the surface with 2 acac on its Y atom and 2 H on its O atoms", "formula": "Y₄₈C₁₀H₁₆O₇₆", "other_starts_relaxed_by_dft_lie_higher_by_eV": [0.54, 0.55, 0.7, 0.81, 0.85, 0.89], "bonded_neighbours_Å": {"Y106": "O115 2.17, O109 2.20, O80 2.21, O88 2.22, O143 2.50, O129 2.63", "H121": "O111 0.96", "H122": "O119 0.96"}, "bonds_that_tie_it_to_the_surface_Å": {"Y106": [2.17, 2.2, 2.21, 2.22]}, "ligands'_bonds_to_metal_atoms_Å": ["acac: O123–Y101 2.41, O129–Y101 2.70, O129–Y104 2.56, O129–Y106 2.63", "acac: O137–Y97 2.46, O143–Y99 2.79, O143–Y106 2.50"], "rise_from_its_starting_place_Å": 0.03, "bader_charges_e": {"Y106": 2.19, "O123": -1.28, "O129": -1.32, "O137": -1.3, "O143": -1.29, "sum over the ligands": -1.77}, "gap_eV": {"r²SCAN+rVV10": 2.18, "HSE06-D3(BJ)": 3.2}, "dipole_e_Å": 0.95}, {"state": "the surface with 3 acac on its Y atom and 3 H on its O atoms", "formula": "Y₄₈C₁₅H₂₄O₇₈", "other_starts_relaxed_by_dft_lie_higher_by_eV": [0.09, 0.09, 0.21, 0.97, 0.97], "bonded_neighbours_Å": {"Y106": "O109 2.10, O88 2.24, O111 2.32, O80 2.37, O152 2.45, O130 2.49, O144 2.76, H121 2.42", "H121": "O111 0.98, Y106 2.42", "H122": "O119 0.96", "H123": "O115 0.96"}, "bonds_that_tie_it_to_the_surface_Å": {"Y106": [2.1, 2.24, 2.32, 2.37]}, "ligands'_bonds_to_metal_atoms_Å": ["acac: O124–Y97 2.50, O124–Y103 2.55, O130–Y106 2.49", "acac: O138–Y98 2.45, O138–Y100 2.57, O138–Y105 2.70, O144–Y98 2.40, O144–Y103 2.72, O144–Y106 2.76", "acac: O152–Y106 2.45, O158–Y101 2.60, O158–Y104 2.56"], "rise_from_its_starting_place_Å": 0.2, "bader_charges_e": {"Y106": 2.23, "O124": -1.31, "O130": -1.29, "O138": -1.33, "O144": -1.32, "O152": -1.3, "O158": -1.29, "sum over the ligands": -2.62}, "gap_eV": {"r²SCAN+rVV10": 1.96, "HSE06-D3(BJ)": 2.97}, "band_edges_from_the_vacuum_eV": {"r²SCAN+rVV10": {"highest_filled": -4.47, "lowest_empty": -2.51}, "HSE06-D3(BJ)": {"highest_filled": -5.11, "lowest_empty": -2.15}}, "dipole_e_Å": 1.31, "positions_Å": "O80 9.27 3.36 11.12; O88 9.60 0.88 12.44; Y97 9.67 -3.38 12.82; Y98 13.25 3.25 12.75; Y100 14.96 -0.17 13.08; Y101 11.27 6.72 13.18; Y103 11.46 -0.06 13.32; Y104 7.69 6.59 13.29; Y105 16.93 3.07 13.23; Y106 9.11 2.83 13.42; O109 7.15 2.09 13.38; O111 9.58 5.06 13.03; O115 11.30 8.95 14.32; O119 16.87 5.16 14.40; H121 9.59 4.79 12.09; H122 16.78 5.30 15.35; H123 11.32 8.90 15.28; O124 9.79 -1.56 14.53; C125 9.44 -1.76 15.75; C126 9.39 -3.20 16.18; C127 9.08 -0.75 16.64; C128 9.01 0.62 16.32; C129 8.49 1.55 17.39; O130 9.35 1.10 15.21; H131 10.30 -3.71 15.85; H132 9.25 -3.32 17.25; H133 8.54 -3.69 15.68; H134 8.78 -1.05 17.63; H135 9.32 1.83 18.05; H136 8.10 2.45 16.94; H137 7.73 1.07 18.01; O138 14.69 2.06 14.34; C139 14.43 2.01 15.61; C140 15.54 1.51 16.47; C141 13.24 2.46 16.18; C142 12.03 2.81 15.56; C143 11.08 3.69 16.30; O144 11.67 2.44 14.37; H145 15.88 0.54 16.08; H146 16.41 2.18 16.39; H147 15.26 1.42 17.51; H148 13.26 2.60 17.25; H149 11.09 4.66 15.79; H150 10.06 3.32 16.23; H151 11.36 3.84 17.34; O152 8.05 4.28 15.09; C153 7.41 4.86 16.00; C154 6.13 4.21 16.50; C155 7.78 6.09 16.58; C156 8.84 6.91 16.16; C157 9.18 8.12 16.98; O158 9.51 6.71 15.09; H159 5.30 4.76 16.06; H160 6.04 4.26 17.58; H161 6.08 3.17 16.17; H162 7.18 6.44 17.41; H163 8.66 8.15 17.93; H164 8.90 9.02 16.41; H165 10.26 8.16 17.15"}, {"state": "Hacac", "formula": "C₅H₈O₂", "bonded_neighbours_Å": {"H1": "O8 1.03"}, "bader_charges_e": {"H1": 0.65, "O8": -1.2}}, {"state": "the surface without its Y atom and with 3 H in its place", "formula": "Y₄₇H₃O₇₂", "other_starts_relaxed_by_dft_lie_higher_by_eV": [0.07, 0.17], "bonded_neighbours_Å": {"H120": "O108 0.97", "H121": "O110 0.96", "H122": "O114 0.96", "O80": "Y60 2.18, Y53 2.19, Y68 2.25", "O108": "H120 0.97, Y106 2.28, Y99 2.29", "O88": "Y99 2.20, Y68 2.22, Y103 2.22", "O114": "H122 0.96, Y103 2.25, Y98 2.29", "O110": "H121 0.96, Y104 2.28, Y101 2.30"}, "gap_eV": {"r²SCAN+rVV10": 3.47, "HSE06-D3(BJ)": 4.33}, "dipole_e_Å": 0.17, "positions_Å": "O80 9.27 3.40 10.96; O88 9.50 0.53 12.39; O108 7.21 2.18 13.59; O110 9.44 5.61 14.13; O114 11.70 2.14 14.16; H120 8.04 2.54 13.25; H121 9.41 4.77 14.59; H122 11.26 2.61 14.87"}, {"state": "Y(acac)₃", "formula": "YC₁₅H₂₁O₆", "bonded_neighbours_Å": {"Y1": "O22 2.24, O36 2.24, O8 2.24, O16 2.24, O2 2.24, O30 2.25"}, "bader_charges_e": {"Y1": 2.34, "O2": -1.27, "O8": -1.27, "O16": -1.27, "O22": -1.27, "O30": -1.27, "O36": -1.28}, "homo_lumo_gap_eV": {"r²SCAN+rVV10": 3.63, "HSE06-D3(BJ)": 4.44}, "positions_Å": "Y1 10.41 11.77 11.81; O2 10.00 11.86 9.60; C3 10.69 12.11 8.57; C4 9.96 12.06 7.26; C5 12.06 12.41 8.58; C6 12.84 12.49 9.75; C7 14.30 12.82 9.64; O8 12.39 12.30 10.92; H9 9.52 11.07 7.14; H10 9.13 12.77 7.29; H11 10.60 12.28 6.41; H12 12.55 12.60 7.63; H13 14.50 13.72 10.22; H14 14.88 12.02 10.09; H15 14.63 12.97 8.61; O16 8.46 10.72 12.21; C17 8.12 9.52 12.46; C18 6.65 9.29 12.65; C19 9.01 8.44 12.56; C20 10.39 8.55 12.38; C21 11.25 7.33 12.52; O22 11.00 9.63 12.11; H23 6.12 9.61 11.75; H24 6.29 9.92 13.47; H25 6.41 8.25 12.86; H26 8.60 7.47 12.78; H27 12.01 7.51 13.28; H28 11.79 7.16 11.58; H29 10.68 6.43 12.77; O30 11.07 12.32 13.88; C31 10.91 13.32 14.66; C32 11.58 13.23 16.00; C33 10.15 14.45 14.33; C34 9.49 14.63 13.11; C35 8.70 15.89 12.87; O36 9.50 13.79 12.16; H37 11.20 12.35 16.53; H38 12.65 13.07 15.85; H39 11.42 14.12 16.61; H40 10.07 15.24 15.07; H41 8.72 16.57 13.73; H42 9.10 16.40 12.00; H43 7.67 15.62 12.64"}, {"state": "H₂O", "formula": "H₂O", "bonded_neighbours_Å": {"H1": "O2 0.96"}, "bader_charges_e": {"H1": 0.57, "O2": -1.14}}]}, "run_times": ["r²SCAN+rVV10 relaxation in our DFT code, with the learned potential PET-MAD choosing the steps, 21 runs (120 to 165 atoms): 65 to 336 s each on 16 vCPUs (AMD EPYC, AMD EPYC 9755, Intel Xeon, Intel Xeon Platinum 8488C).", "r²SCAN+rVV10 single point in our DFT code, with a search for lower electronic states, 21 runs (120 to 165 atoms): 119 to 792 s each on 16 vCPUs (AMD EPYC, AMD EPYC 9755, Intel Xeon).", "search for low forms with the learned potential PET-MAD and D3(BJ), 9 runs (122 to 165 atoms): 1,573 to 8,203 s each on 16 vCPUs (AMD EPYC, Intel Xeon).", "search for low forms with the learned potential PET-MAD and D3(BJ) (120 atoms): 2,345 s on 32 vCPUs (AMD EPYC).", "rev-vdW-DF2 single point in our DFT code, with a search for lower electronic states, 5 runs (120 to 165 atoms): 70 to 197 s each on 16 vCPUs (AMD EPYC, AMD EPYC 9755).", "RPBE single point in our DFT code, with a search for lower electronic states, 5 runs (120 to 165 atoms): 60 to 145 s each on 16 vCPUs (AMD EPYC, AMD EPYC 9755, Intel Xeon, Intel Xeon 6975P-C).", "HSE06-D3(BJ) single point in our DFT code, with a search for lower electronic states, 3 runs (120 to 122 atoms): 18 to 21 s each on one H200.", "ωB97M-V single point in our DFT code, with a search for lower electronic states, 2 runs (120 to 122 atoms): 44 to 51 s each on one H200.", "HSE06-D3(BJ) single point in our DFT code, with a search for lower electronic states, 2 runs (150 to 165 atoms): 24 to 28 s each on one H100.", "ωB97M-V single point in our DFT code, with a search for lower electronic states, 3 runs (122 to 165 atoms): 57 to 60 s each on one H100.", "search for a molecule's low forms with the learned potential OrbMol-v2, 3 runs (3 to 43 atoms): 8 to 370 s each on 8 vCPUs (AMD EPYC).", "r²SCAN+rVV10 relaxation of a molecule in our DFT code, with the learned potential OrbMol-v2 choosing the steps, 3 runs (3 to 43 atoms): 14 to 98 s each on 16 vCPUs (AMD EPYC, Intel Xeon).", "r²SCAN+rVV10 single point of a molecule in our DFT code, with a search for lower electronic states, 2 runs (3 to 15 atoms): 32 to 48 s each on 8 vCPUs (AMD EPYC).", "rev-vdW-DF2 single point of a molecule in our DFT code, with a search for lower electronic states, 2 runs (3 to 15 atoms): 18 to 30 s each on 8 vCPUs (AMD EPYC).", "RPBE single point of a molecule in our DFT code, with a search for lower electronic states, 2 runs (3 to 15 atoms): 11 to 18 s each on 8 vCPUs (AMD EPYC).", "HSE06-D3(BJ) single point of a molecule in our DFT code, with a search for lower electronic states, 2 runs (15 to 43 atoms): 13 to 17 s each on one H200.", "ωB97M-V single point of a molecule in our DFT code, with a search for lower electronic states, 2 runs (15 to 43 atoms): 21 to 37 s each on one H200.", "r²SCAN+rVV10 single point of a molecule in our DFT code, with a search for lower electronic states (43 atoms): 105 s on 16 vCPUs (AMD EPYC).", "rev-vdW-DF2 single point of a molecule in our DFT code, with a search for lower electronic states (43 atoms): 101 s on 16 vCPUs (Intel Xeon).", "RPBE single point of a molecule in our DFT code, with a search for lower electronic states (43 atoms): 68 s on 16 vCPUs (AMD EPYC).", "HSE06-D3(BJ) single point of a molecule in our DFT code, with a search for lower electronic states (3 atoms): 20 s on 8 vCPUs (AMD EPYC).", "ωB97M-V single point of a molecule in our DFT code, with a search for lower electronic states (3 atoms): 66 s on 8 vCPUs (AMD EPYC).", "r²SCAN+rVV10 single point of the bulk crystal in our DFT code, with a search for lower electronic states (40 atoms): 28 s on 16 vCPUs (AMD EPYC).", "rev-vdW-DF2 single point of the bulk crystal in our DFT code, with a search for lower electronic states (40 atoms): 12 s on 16 vCPUs (AMD EPYC).", "RPBE single point of the bulk crystal in our DFT code, with a search for lower electronic states (40 atoms): 16 s on 16 vCPUs (AMD EPYC).", "HSE06-D3(BJ) single point of the bulk crystal in our DFT code, with a search for lower electronic states (40 atoms): 26 s on one H200.", "ωB97M-V single point of the bulk crystal in our DFT code, with a search for lower electronic states (40 atoms): 66 s on one H200."]}